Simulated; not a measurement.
{"formula": "MoSe2", "space_group": "P6_3/mmc", "property": "the gap in a hybrid made for molecules, with unscreened exchange at long range", "method": {"name": "a long-range corrected hybrid, starting from the crystal as relaxed in r²SCAN+rVV10", "program": "dft", "settings": {"hybrid": "CAM-B3LYP"}, "run_in": "CAM-B3LYP", "as_run": ["The DFT code calculated the crystal as relaxed in r²SCAN+rVV10, with no atom moved, in CAM-B3LYP, which has 19% exact exchange at short range and 65% at long range, with parameters fitted to molecules."], "in_general": "CAM-B3LYP (Yanai et al., 2004) and LC-ωPBE (Vydrov and Scuseria, 2006) lack a crystal's screening. Spin–orbit coupling and zero-point motion are left out. Allowing for those, in our tests CAM-B3LYP's gaps were 1 to 3 eV too wide in semiconductors and main-group oxides, and LC-ωPBE's 4 to 5, reaching 5 and 7 with partly filled d shells. CAM-B3LYP was within about 1 eV in alkali halides and alkaline-earth fluorides. The DFT code gives the levels and the moments. Our own scripts find the band edges, taking levels between the k-mesh's points from a like hybrid of shorter range."}, "notes": ["The DFT code calculated the crystal as relaxed in r²SCAN+rVV10, with no atom moved, in CAM-B3LYP, which has 19% exact exchange at short range and 65% at long range, with parameters fitted to molecules."], "structure": {"cell": {"a": 3.305, "c": 13.092}, "sites": [["Mo", "2c", "1/3", "2/3", 0.25], ["Se", "4f", "1/3", "2/3", 0.6234]], "relaxed_in": "r²SCAN+rVV10", "starting_structure": "a calculated one from the Materials Project"}, "values": {"band_gap_by_CAM-B3LYP_in_eV": 3.8}, "notes_on_the_results": {"notes": ["Band gap (CAM-B3LYP): 3.80 eV, indirect, from Γ to a point near k = (0.18, 0.18, 0). The least direct gap is 4.08 eV, at K. r²SCAN+rVV10's own gap is 0.98 eV, and its least direct gap is 1.49 eV. Here k is in the reciprocal axes of the conventional cell."]}, "run_times": {"this_calculation": ["CAM-B3LYP single point (6 atoms, 128 k-points): 16 s on 16 vCPUs (Intel Xeon).", "The DFT code, double-range-separated hybrid single point with band energies (6 atoms, 128 k-points, bands at 3 k-points): 22 s on 16 vCPUs (AMD EPYC).", "Together these used 10 vCPU-minutes."]}}